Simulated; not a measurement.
{"formula": "Tc2MnBe16", "space_group": "R3m", "property": "vacancy", "of": {"defect": "Tc vacancy", "site": ["Tc", "3a", 0, 0, 0.3259], "charge": 0}, "method": {"name": "r²SCAN supercell, relaxed in a fixed cell", "program": "dft", "known_error": "In 25 pure metals the vacancy's energy was 0.3 eV from the measured one on average and up to 1.1 eV off; no alloy or metallic compound was checked, and of magnetic compounds only two oxides, whose O vacancies were 0.3 and 0.9 eV too high."}, "notes": ["It is in an antiferromagnetic supercell of 76 atoms that repeats every 9.2 Å.", "In the compound the chemical potential of Tc is at most its element's, and wherever it is lower, the vacancy costs less by as much.", "An element's sites are numbered in the order in which the structure lists them.", "The remaining notes are on the crystal's structure and ground state.", "r²SCAN can give a metal moments that are too large, or that the real one lacks, and can choose the wrong order."], "structure": {"cell": {"a": 7.316, "c": 10.566}, "sites": [["Tc", "3a", 0, 0, 0], ["Tc", "3a", 0, 0, 0.3259], ["Mn", "3a", 0, 0, 0.5671], ["Be", "3a", 0, 0, 0.7752], ["Be", "9b", 0.1613, 0.8387, 0.1496], ["Be", "9b", 0.1685, 0.8315, 0.4968], ["Be", "9b", 0.1719, 0.8281, 0.8424], ["Be", "18c", 0.0276, 0.3608, 0.328]], "relaxed_in": "r²SCAN", "starting_structure": "a calculated one from the Alexandria database"}, "values": {"formation_energy_with_its_atom_put_in_its_element_eV": 2.66, "the_same_with_no_atom_moved_eV": 3.19, "element_as": "hcp Tc (space group P6_3/mmc)", "change_of_net_moment_muB": 0.8}, "ground_state": {"method": "r²SCAN", "program": "dft", "energy_above_hull_meV_per_atom": 56, "magnetic_order": "antiferromagnetic"}, "notes_on_the_results": {"notes": ["Of the sites that DFT relaxed, the cheapest is Tc2.", "Relaxing moves the nearest atoms: 18 Be by between 0.01 Å inwards and 0.13 Å outwards; 1 Mn by 0.31 Å inwards.", "A learned potential (PET-OMat) gave DFT its first guesses, and found no other low minimum by pushing the atoms around this vacancy. From the undistorted crystal, DFT reached the same energy. Also relaxed: Tc1, 0.08 eV higher (its largest move is Be's 1.47 Å and its shortest new contact is Be–Be at 2.55 Å)."]}, "run_times": {"this_property": ["The learned potential PET-OMat, relaxations of a supercell with a vacancy (75 atoms, 2 defect positions): 2.5 min on 16 vCPUs (AMD EPYC).", "r²SCAN relaxation in a fixed cell, 5 runs (3×3×3 k-mesh, spin-polarised): from 41 s (75 atoms, 5 steps) to 2.6 min (76 atoms, 5 steps) on 16 vCPUs, summing to 8.4 min.", "r²SCAN single point, 6 runs (spin-polarised): from 17 s (38 atoms, 54 k-points) to 2.9 min (75 atoms, 216 k-points) on 16 vCPUs, summing to 8.4 min.", "Together these used 5.2 vCPU-hours.", "Its runs, timed or not, include those on the perfect crystal, but not any shared ones behind its element's energy."]}}